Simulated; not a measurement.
{"formula": "CaRu2Ga3", "space_group": "P6/mmm", "property": "optical response and colour of a metal", "method": {"name": "r²SCAN", "program": "dft", "known_error": "In our tests on 21 metals, its reflectance near 633 nm missed the measured one by 4 percentage points in the median, but by 19 to 28 in copper, TiN and AuAl₂, and in an earlier test by 38 in VN."}, "notes": ["The spectrum is that of independent particles, without local fields or spin–orbit coupling. The free electrons' damping isn't calculated, but taken as 0.1 eV. The transitions between bands are smeared by 0.1 eV, and their lifetimes, which would smooth peaks and dips, are left out.", "A reflectance is a flat surface's at normal incidence, and the colour is that of its mirror reflection in daylight. They and ε are means over polarisations. The film is free-standing and has that mean ε, and the sunlight is AM1.5G. The sphere is far smaller than the wavelength, and a value for a range is a mean over photon energy. The dip is the lowest clear local minimum from 390 to 750 nm, and its place is only rough.", "These are the figures of the magnetic order that is given, and can change much with that order. The plasma energy and colour can be far off if the moments are false.", "The lowest plasmon is taken as the first energy at which ε₁ rises through zero with an ε₂ under 2, or under 5 if that zero is sharp. The strongest peak of energy loss can lie far higher.", "The remaining notes are on the crystal's structure and ground state.", "r²SCAN can give a metal moments that are too large, or that the real one lacks, and can choose the wrong order."], "caution": "The crystal's structure or ground state is in some doubt; see the notes after the results.", "structure": {"cell": {"a": 5.465, "c": 4.026}, "sites": [["Ca", "1a", 0, 0, 0], ["Ru", "2c", "1/3", "2/3", 0], ["Ga", "3g", 0.5, 0, 0.5]], "relaxed_in": "r²SCAN", "starting_structure": "a calculated one from the Alexandria database"}, "values": {"unscreened_plasma_energy_of_free_electrons_eV": 3.78, "least_unscreened_plasma_energy_over_polarisations_eV": 2.58, "polarisation_of_plasmon_and_onset": "along c", "lowest_plasmon_eV": 5.46, "interband_onset_eV": null, "reflectance_percent": {"450 nm": 39, "550 nm": 41, "633 nm": 40, "650 nm": 41}, "permittivity_at_633_nm": {"ε1": 1.7, "ε2": 11}, "dip_in_reflectance": {"wavelength_nm": 600, "reflectance_percent": 38}, "interband_ε2": {"0.5 eV": 60, "0.75 eV": 29, "1 eV": 29, "1.25 eV": 18, "1.5 eV": 12, "2 eV": 11, "3 eV": 7.8, "5 eV": 6.6}, "colour_CIELAB": {"L*": 70, "a*": -3, "b*": 1, "C*": 3}, "sunlight_absorbed_by_an_opaque_piece_percent": 48, "daylight_through_a_10_nm_film_percent": 34, "width_of_hyperbolic_range_eV": 0.0, "absorption_of_a_small_sphere_in_water_um2_per_um3": {"400 to 700 nm": 16, "700 to 1350 nm": 7.9}, "mean_interband_ε2_from_800_to_2500_nm": 27}, "ground_state": {"method": "r²SCAN", "program": "dft", "energy_above_hull_meV_per_atom": 50, "magnetic_order": "antiferromagnetic"}, "notes_on_the_results": {"notes": ["The free electrons' plasma energy is 3.78 eV (2.6 across c and 5.4 along c). The plasmon is given for light polarised along c, where the crystal conducts best. That polarisation's ε₁ first rises through zero at 1.88 eV, but with an ε₂ of 13 that is too damped to count as a plasmon. The lowest zero that is sharp, or has little loss, is the plasmon at 5.46 eV. By axis, the lowest plasmons are: none under 8 eV (a zero at 0.68 eV is too damped) across c and 5.46 eV (a zero at 1.88 eV is too damped) along c.", "Up to 8 eV, the mean ε₂ of the transitions between bands has local peaks of 14 at 2.4 eV, 9.5 at 4.5 eV and 9.9 at 6.4 eV. For light polarised along c, the ε₂ of the transitions between bands is already over 1 at 0.3 eV, the lowest energy that is looked at, so no onset is given. A clear window, in which it stays under 1 just above the plasmon, is looked for only where the plasmon lies under 5 eV.", "At 633 nm, by axis, ε is 1.8 + 8.5i across c and 1.6 + 15i along c. Depending on the polarisation, it reflects 36% across c and 48% along c, a contrast of 12 points.", "Between 0.5 and 5 eV, a small sphere of it in water absorbs with its most prominent peak at 1.79 eV, where its cross-section for each volume is 16 μm² per μm³ and ε is −3.8 + 11i for the polarisation that absorbs most. By 5 eV that cross-section has risen further, to 62. The sphere's plasmon needs ε₁ near −3.5 and a small ε₂.", "From 2.30 eV to 5.45 eV, ε₁ is negative for one polarisation and positive for another, and that is the widest of several such stretches. But to count as hyperbolic it has to be larger in size than ε₂ in both, and no such range is 0.05 eV wide. Within that stretch it comes nearest at 2.92 eV, where ε is 5.9 + 5.7i across c and −9.1 + 12i along c.", "The remaining notes are on the crystal's structure and ground state.", "Another structure of this formula, one from OQMD in space group Cmcm, lies 29 meV per atom below the crystal.", "The ground state leaves out spin–orbit coupling, which is strong on Ru, and can change or remove the moments, and with them the order and any gap."]}, "run_times": {"this_property": ["r²SCAN single point with independent-particle optics (12 atoms, 486 k-points, 174 bands, k·p interpolation between the k-points, spin-polarised): 2.1 min on 16 vCPUs (Intel Xeon)."]}}